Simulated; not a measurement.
{"formula": "Ba4FeRuO8", "space_group": "Cmmm", "property": "band gap", "method": {"name": "HSE06, without phonons or spin–orbit coupling", "program": "dft", "known_error": "In our tests on 44 magnetic insulators of 3d metals, HSE06 missed the measured gap, mostly an edge of absorption, by 0.7 eV on average, and was usually too wide."}, "notes": ["Whether the gap is direct is judged in the zone of the magnetic cell, which is twice as large as the crystal's primitive cell and folds its bands.", "An atomic sphere holds only a third to three quarters of a 4d or 5d ion's spin.", "The remaining notes are on the crystal's structure and ground state.", "r²SCAN+U can choose the wrong magnetic order, or give one to a crystal that really has none."], "caution": "Some of these results are doubtful; see the notes after them.", "values": {"band_gap_eV": 2.18, "gap_type": "indirect, but nearly direct", "least_direct_gap_eV": 2.2, "sizes_of_the_largest_moments_within_atomic_spheres_μB": {"Fe": 3.98, "Ru": 1.63, "O": 0.18}}, "structure": {"cell": {"a": 5.717, "b": 13.232, "c": 5.722}, "sites": [["Ba", "4i", 0, 0.3552, 0], ["Ba", "4j", 0, 0.1434, 0.5], ["Fe", "2a", 0, 0, 0], ["Ru", "2c", 0.5, 0, 0.5], ["O", "4i", 0, 0.1508, 0], ["O", "4j", 0, 0.3494, 0.5], ["O", "8o", 0.2566, 0, 0.258]], "relaxed_in": "r²SCAN+U (U = 2.5 eV on Fe)", "starting_structure": "a guess, made by putting other elements into another crystal's structure, and relaxing or resizing it with learned potentials"}, "ground_state": {"method": "r²SCAN+U", "program": "dft", "energy_above_hull_meV_per_atom": 0, "band_gap_eV": 1.28, "magnetic_order": "antiferromagnetic"}, "notes_on_the_results": {"notes": ["HSE06 can hold up moments and open a false gap in a compound of a 4d or 5d metal that is really a metal, as many ruthenates and molybdates are.", "The remaining notes are on the crystal's structure and ground state.", "In its magnetic order, a distortion shifts atoms by up to 0.03 Å, which is averaged out in the structure that is given.", "The ground state leaves out spin–orbit coupling, which is strong on Ru, and can change or remove the moments, and with them the order and any gap."]}, "run_times": {"this_property": ["HSE06 single point with band energies (28 atoms, 18 k-points, bands at 8 k-points, spin-polarised): 2.9 min on 16 vCPUs (AMD EPYC)."]}}